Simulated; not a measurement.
{"formula": "Y2PdTe3", "space_group": "Pnma", "property": "electric field gradients and quadrupole couplings", "method": {"name": "r²SCAN+rVV10", "program": "dft", "known_error": "In our tests on 74 crystals, 83 quadrupole couplings of various elements lay typically 10% from the measured ones, and within 25% four times in five, though small ones can be far off."}, "notes": ["The gradients are for atoms at rest. Vzz is the tensor's principal value of largest size. A site's number counts its element's sites in the structure's order.", "Spin–orbit coupling is left out, which can move the gradients at and beside Te. In our tests it moved some heavy elements' by next to nothing, and Bi's in Bi₂Se₃ by over half.", "The remaining notes are on the crystal's structure and ground state.", "Without spin–orbit coupling, a narrow gap in r²SCAN+rVV10 of a compound of Sb, Te, Hg or Tl can be too wide as well as too narrow."], "caution": "The crystal's structure or ground state is in some doubt; see the notes after the results.", "values": {"sites": {"Y1": {"Vzz_1e21_V_per_m2": -0.52, "asymmetry": 0.69}, "Y2": {"Vzz_1e21_V_per_m2": 3.42, "asymmetry": 0.76}, "Pd": {"Vzz_1e21_V_per_m2": null}, "Te1": {"Vzz_1e21_V_per_m2": -4.06, "asymmetry": 0.26, "Vzz_axis": "at 28° to its shortest bond (to Y)"}, "Te2": {"Vzz_1e21_V_per_m2": -15.5, "asymmetry": 0.03, "Vzz_axis": "at 88° to its shortest bond (to Pd)"}, "Te3": {"Vzz_1e21_V_per_m2": 13.6, "asymmetry": 0.4, "Vzz_axis": "towards a neighbouring Pd"}}}, "structure": {"cell": {"a": 12.385, "b": 4.303, "c": 11.941}, "sites": [["Y", "4c", 0.034, 0.25, 0.1882], ["Y", "4c", 0.2039, 0.25, 0.4843], ["Pd", "4c", 0.2934, 0.25, 0.7415], ["Te", "4c", 0.1142, 0.25, 0.9379], ["Te", "4c", 0.3074, 0.25, 0.1755], ["Te", "4c", 0.4574, 0.25, 0.8805]], "relaxed_in": "r²SCAN+rVV10", "starting_structure": "a calculated one from the Alexandria database"}, "ground_state": {"method": "r²SCAN+rVV10", "program": "dft", "energy_above_hull_meV_per_atom": 43, "magnetic_order": "none"}, "notes_on_the_results": {"notes": ["In 10²¹ V/m², Vzz comes out as +13.5 (asymmetry 0.18) at Pd. That isn't given as a value, since it's what is left of large parts that cancel, on which our codes have disagreed.", "By Löwdin's projections, Te1's p orbital along the axis of Vzz holds 1.56 electrons, and the two across it 1.54 each on average; Te2's p orbital along the axis of Vzz holds 1.56 electrons, and the two across it 1.46 each on average; Te3's p orbital along the axis of Vzz holds 1.47 electrons, and the two across it 1.54 each on average. These counts move charge from anions to cations, so they compare only between sites with like neighbours, and to about 0.03 electron. In our tests an imbalance of under 0.2 electron followed the gradient poorly.", "The remaining notes are on the crystal's structure and ground state.", "The ground state's band edges weren't searched for again with spin–orbit coupling, so its gap with that may be too wide."]}, "run_times": {"this_property": ["r²SCAN+rVV10 single point with electric field gradients (24 atoms, 84 k-points): 20 s on 16 vCPUs (AMD EPYC).", "r²SCAN+rVV10 single point (24 atoms, 84 k-points): 30 s on 16 vCPUs (AMD EPYC).", "Together these used 13 vCPU-minutes."]}}